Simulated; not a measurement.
{"formula": "VO(PO4)", "space_group": "P4/n", "property": "phonon spectrum", "method": {"name": "harmonic phonons by finite displacements in r²SCAN+rVV10", "program": "The DFT code for the forces and phonopy 4.13 for the interpolation, with our own scripts for the force constants and sums", "known_error": "In our tests of r²SCAN on insulators without moments, the highest optical frequency at Γ, without any longitudinal shift, was typically 1.3% from the measured one (91 crystals) and the entropy at 298 K 1.2% (62), with nine in ten within about 6 and 4%, but one soft polar mode was 30% too low."}, "notes": ["The force constants are from frozen waves at 6 distinct wavevectors, on a superlattice that is at least 8 Å across.", "The LO–TO splitting is from Born charges and ε∞ found by perturbation theory with r²SCAN.", "The optical frequencies at Γ are without the shift of the longitudinal modes.", "The sums over the modes are given whether or not the crystal survives to each temperature, and leave out anharmonicity and thermal expansion.", "An instability between the calculated wavevectors could be missed, as could a weak one to a uniform strain.", "The Debye temperature is that of a Debye spectrum with the same mean frequency, and can lie far from the usual one, which rests on the sound waves.", "The dispersion's lines are in the reciprocal axes of the conventional cell, and run from Γ up to the wave that doubles the primitive cell. A point with * is interpolated, which is least sure for the lowest branches, and can make a real mode imaginary. At ζ = 0 the longitudinal modes have their shift for that direction. On a superlattice under 10 Å across, a low mode with * can be off by half or more, as one was in our test of HfVGe.", "The remaining notes are on the crystal's structure and ground state.", "In our tests on thirteen oxides of pentavalent V, the gap in r²SCAN was from 13% narrower than the measured one to 30% wider, and more often wider."], "caution": "Some of these results are doubtful; see the notes after them.", "structure": {"origin_choice": 2, "cell": {"a": 6.006, "c": 4.243}, "sites": [["V", "2c", 0.25, 0.25, 0.2957], ["P", "2a", 0.25, 0.75, 0], ["O", "2c", 0.25, 0.25, 0.667], ["O", "8g", 0.05, 0.6961, 0.7903]], "relaxed_in": "r²SCAN+rVV10", "starting_structure": "a calculated one from the Materials Project"}, "values": {"has_imaginary_modes": false, "highest_frequency_cm-1": 1221, "optical_frequencies_at_gamma_cm-1": [138, 138, 170, 170, 199, 199, 234, 234, 270, 299, 299, 316, 316, 324, 351, 364, 364, 367, 405, 405, 410, 447, 467, 583, 600, 600, 607, 618, 618, 968, 994, 994, 997, 997, 1008, 1010, 1060, 1093, 1166], "highest_longitudinal_frequency_at_gamma_cm-1": 1221, "frequencies_at_zone_boundary_cm-1": {"Z": [89, 89, 109, 128, 128, 170, 189, 189, 194, 213, 213, 261, 277, 277, 294, 302, 302, 347, 369, 384, 395, 395, 415, 419, 419, 465, 596, 596, 605, 605, 609, 638, 970, 991, 991, 994, 994, 1055, 1057, 1090, 1100, 1199], "X": [96, 96, 110, 110, 170, 170, 197, 197, 235, 235, 271, 271, 307, 307, 315, 315, 321, 321, 359, 359, 398, 398, 440, 440, 469, 469, 570, 570, 612, 612, 632, 632, 978, 978, 995, 995, 1010, 1010, 1081, 1081, 1193, 1193], "A": [105, 105, 135, 135, 175, 175, 206, 206, 256, 256, 266, 266, 293, 293, 298, 298, 309, 309, 333, 333, 401, 401, 438, 438, 478, 478, 546, 546, 571, 571, 671, 671, 975, 975, 992, 992, 1047, 1047, 1071, 1071, 1174, 1174], "R": [105, 105, 135, 135, 147, 147, 184, 184, 237, 237, 259, 259, 292, 292, 300, 300, 325, 325, 359, 359, 397, 397, 428, 428, 447, 447, 559, 559, 601, 601, 653, 653, 978, 978, 992, 992, 1035, 1035, 1081, 1081, 1160, 1160], "M": [117, 117, 147, 147, 194, 194, 209, 209, 234, 234, 267, 267, 286, 286, 324, 324, 328, 328, 331, 331, 393, 393, 442, 442, 528, 528, 553, 553, 584, 584, 633, 633, 978, 978, 985, 985, 1009, 1009, 1086, 1086, 1212, 1212]}, "dispersion_cm-1": {"(ζ, 0, 0)": {"ζ = 0": [0, 0, 0, 138, 138, 170, 170, 199, 199, 234, 243, 270, 299, 302, 316, 316, 324, 351, 364, 367, 405, 405, 410, 447, 467, 493, 583, 601, 607, 618, 618, 630, 968, 994, 997, 997, 1008, 1010, 1060, 1093, 1166, 1208], "ζ = 1/4*": [50, 61, 97, 133, 154, 179, 187, 192, 206, 235, 255, 277, 300, 304, 306, 312, 328, 341, 358, 364, 380, 417, 437, 446, 460, 485, 567, 591, 607, 616, 625, 634, 969, 990, 995, 996, 1010, 1010, 1068, 1091, 1174, 1205], "ζ = 1/2": [96, 96, 110, 110, 170, 170, 197, 197, 235, 235, 271, 271, 307, 307, 315, 315, 321, 321, 359, 359, 398, 398, 440, 440, 469, 469, 570, 570, 612, 612, 632, 632, 978, 978, 995, 995, 1010, 1010, 1081, 1081, 1193, 1193]}, "(ζ, ζ, 0)": {"ζ = 0": [0, 0, 0, 138, 138, 170, 170, 199, 199, 234, 243, 270, 299, 302, 316, 316, 324, 351, 364, 367, 405, 405, 410, 447, 467, 493, 583, 601, 607, 618, 618, 630, 968, 994, 997, 997, 1008, 1010, 1060, 1093, 1166, 1208], "ζ = 1/4*": [68, 78, 139, 156, 169, 176, 181, 200, 211, 234, 264, 280, 293, 299, 304, 316, 318, 341, 346, 356, 391, 423, 428, 454, 462, 500, 570, 586, 599, 605, 624, 630, 959, 983, 996, 1006, 1009, 1012, 1074, 1090, 1184, 1207], "ζ = 1/2": [117, 117, 147, 147, 194, 194, 209, 209, 234, 234, 267, 267, 286, 286, 324, 324, 328, 328, 331, 331, 393, 393, 442, 442, 528, 528, 553, 553, 584, 584, 633, 633, 978, 978, 985, 985, 1009, 1009, 1086, 1086, 1212, 1212]}, "(0, 0, ζ)": {"ζ = 0": [0, 0, 0, 138, 138, 170, 170, 199, 199, 234, 234, 270, 299, 299, 316, 316, 330, 351, 364, 364, 370, 405, 405, 410, 447, 467, 583, 601, 601, 618, 618, 631, 968, 994, 994, 997, 997, 1010, 1060, 1070, 1093, 1221], "ζ = 1/4*": [61, 61, 63, 136, 136, 172, 182, 189, 189, 228, 228, 267, 284, 284, 309, 309, 311, 351, 369, 381, 381, 394, 413, 413, 432, 467, 597, 598, 598, 611, 611, 635, 969, 993, 993, 995, 995, 1034, 1058, 1082, 1095, 1211], "ζ = 1/2": [89, 89, 109, 128, 128, 170, 189, 189, 194, 213, 213, 261, 277, 277, 294, 302, 302, 347, 369, 384, 395, 395, 415, 419, 419, 465, 596, 596, 605, 605, 609, 638, 970, 991, 991, 994, 994, 1055, 1057, 1090, 1100, 1199]}}, "density_of_states": {"bin_width_cm-1": 100, "percent_of_modes": [3, 15, 15, 16, 12, 8, 7, 0, 0, 9, 10, 4, 1]}, "mean_frequency_cm-1": 510, "mean_frequency_by_element_cm-1": {"V": 381, "P": 633, "O": 511}, "debye_temperature_of_the_mean_frequency_K": 978, "widest_gap_cm-1": 288, "branch_groups": [{"branches": 26, "range_cm-1": [0, 529], "kinetic_energy_percent": {"O": 74, "V": 18}}, {"branches": 6, "range_cm-1": [546, 671], "kinetic_energy_percent": {"O": 56, "P": 32, "V": 12}}, {"branches": 10, "range_cm-1": [959, 1221], "kinetic_energy_percent": {"O": 73, "P": 21}}], "zero_point_energy_meV_per_atom": 94.8, "vibrational_free_energy_meV_per_atom": {"50 K": 95, "100 K": 94, "200 K": 88, "298 K": 75, "600 K": 7, "1000 K": -134}, "vibrational_entropy_J_per_K_mol_atoms": {"50 K": 0.7, "100 K": 3.0, "200 K": 9.1, "298 K": 14.7, "600 K": 27.9, "1000 K": 39.4}, "isochoric_heat_capacity_J_per_K_mol_atoms": {"50 K": 1.7, "100 K": 5.6, "200 K": 12.1, "298 K": 15.9, "600 K": 21.4, "1000 K": 23.5}, "isochoric_specific_heat_at_298_K_J_per_g_K": 0.688, "mean_on_site_force_constant_N_per_m": {"V": 652, "P": 942, "O": 353}, "rms_displacement_along_one_axis_at_298_K_Å": {"V": 0.073, "P": 0.073, "O": 0.095}, "rms_displacement_along_one_axis_at_0_K_Å": {"V": 0.038, "P": 0.039, "O": 0.058}, "rms_displacement_by_axis_at_298_K_Å": {"V": {"c": 0.085, "perpendicular to c": 0.066}, "P": {"c": 0.093, "perpendicular to c": 0.061}, "O": {"c": 0.108, "perpendicular to c": 0.088}}}, "measured": ["Measured on VOPO4 (phase not stated): standard entropy 125.1 J/(mol K) (298 K)."], "ground_state": {"method": "r²SCAN+rVV10", "program": "dft", "energy_above_hull_meV_per_atom": 0, "magnetic_order": "none"}, "notes_on_the_results": {"notes": ["The zone's boundary is listed only where a wave doubles the cell. The softest mode there has 47% of its kinetic energy on O, 31% on V and 22% on P, and moves the atoms mostly perpendicular to c.", "The displacements are rough, since they rest on long waves that slide layers, chains or molecules past one another."]}, "run_times": {"this_property": ["r²SCAN+rVV10 single point (14 atoms, 192 k-points): 14 s on 4 vCPUs (AMD EPYC).", "r²SCAN+rVV10 single point, 52 runs: from 10 s (14 atoms, 192 k-points) to 49 s (28 atoms, 96 k-points) on 16 vCPUs, summing to 18 min.", "r²SCAN DFPT permittivity and Born charges with their ground state (14 atoms, 128 k-points, further k-points of its own for the field's response): 7 s on 16 vCPUs (AMD EPYC).", "phonopy, phonon spectrum and thermal properties from given force constants (14 atoms): 2 s on 4 vCPUs (AMD EPYC).", "phonopy, phonon density of states from given force constants (14 atoms): 2 s on 4 vCPUs (AMD EPYC).", "phonopy, phonon dispersion from given force constants (14 atoms): 1 s on 4 vCPUs (AMD EPYC).", "Together these used 4.7 vCPU-hours."]}}